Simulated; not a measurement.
{"formula": "Cs5BiO4F2", "space_group": "Amm2", "property": "orbital make-up of the electronic states", "method": {"name": "r²SCAN+rVV10, with Löwdin's projections of the states", "program": "our DFT code", "known_error": "In our tests on 61 crystals, our DFT code and VASP agreed within 0.05 eV on a centre and 1 point on a share nine times in ten, but another choice of orbitals often changes a share by 10 to 60% of itself, and typically moves a centre by 0.1 eV, or by 0.3 for an early metal's d and 0.7 for a metal's p."}, "notes": ["Our DFT code projects the states on free atoms' orbitals, made orthogonal by Löwdin's method, and our own script averages over energy, so counts and shares are approximate.", "A shell's centre is the mean energy of the middle 80% of its filled states, over all its element's atoms, and its marks are the means around their 10% and 90% points. Its count includes its share of the bonds, so a formally empty shell has one too.", "What a shell has below the lowest energy that is counted, as in the 2s bands of N, O and F, is left out, so its count can be short.", "Energies are from the valence-band top, and states are counted down to −12 eV, or −17 for Cs 5p and Bi 6s. A shell may have gaps between its marks, so its centre is a mean and needn't be a level. Weight in a distant band can pull a mark far out, and the centre too.", "The shares of the highest filled and the lowest empty state are means over any states that are degenerate with them. Those within 0.3 eV can differ, since a flatter band nearby can outweigh that state.", "The rest of the states lies in shells that aren't named, such as most elements' outer s, or in no orbital, as between the atoms. Most metals' empty p shells aren't projected on, so their neighbours' counts and shares take in part of that weight.", "The empty d shell of Cs isn't projected on, so the other atoms' shares take in part of that weight.", "These states are calculated without spin–orbit coupling, which would split Bi 6p and Cs 5p.", "The remaining notes are on the crystal's structure and ground state.", "The gap in r²SCAN+rVV10 is typically 20 to 30% too narrow, by our tests."], "structure": {"cell": {"a": 8.463, "b": 10.796, "c": 6.988}, "sites": [["Cs", "2a", 0, 0, 0], ["Cs", "8f", 0.2594, 0.1801, 0.4988], ["Bi", "2b", 0.5, 0, 0.004], ["O", "4c", 0.3084, 0, 0.1726], ["O", "4e", 0.5, 0.1489, 0.8321], ["F", "4d", 0, 0.2223, 0.7601]], "relaxed_in": "r²SCAN+rVV10", "starting_structure": "a calculated one from the Alexandria database"}, "values": {"filled_shells": {"Cs 5p": {"electrons_per_atom": 5.9, "centre_eV": -6.61, "lower_mark_eV": -7.2, "upper_mark_eV": -5.9}, "Bi 6s": {"electrons_per_atom": 1.0, "centre_eV": -7.61, "lower_mark_eV": -7.9, "upper_mark_eV": -6.6}, "Bi 6p": {"electrons_per_atom": 1.3, "centre_eV": -2.38, "lower_mark_eV": -2.9, "upper_mark_eV": -2.2}, "O 2p": {"electrons_per_atom": 5.1, "centre_eV": -0.79, "lower_mark_eV": -3.3, "upper_mark_eV": -0.2}, "F 2p": {"electrons_per_atom": 5.8, "centre_eV": -1.6, "lower_mark_eV": -2.2, "upper_mark_eV": -1.5}}, "shares_within_0.3_eV_of_the_valence_band_top_percent": {"O 2p": 93, "F 2p": 1, "the rest": 5}, "shares_within_0.3_eV_of_the_conduction_band_bottom_percent": {"O 2p": 51, "Bi 6s": 20, "the rest": 29}, "shares_of_the_highest_filled_state_percent": {"O 2p": 93, "F 2p": 1, "the rest": 6}, "shares_of_the_lowest_empty_state_percent": {"O 2p": 45, "Bi 6s": 16, "the rest": 39}}, "ground_state": {"method": "r²SCAN+rVV10", "program": "our DFT code", "energy_above_hull_meV_per_atom": 39, "magnetic_order": "none"}, "notes_on_the_results": {"notes": ["The highest energy at which Cs 5p holds most of the states is −5.95 eV, and the next band begins 3.40 eV above that."]}, "run_times": {"this_property": ["Our DFT code, r²SCAN+rVV10 single point with density of states (12 atoms, 75 k-points, 700-point k-mesh for the density of states): 20 s on 16 vCPUs (AMD EPYC)."]}}